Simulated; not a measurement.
{"material": "amorphous SiO₂/largely crystalline HfO₂ with an oxide layer of 50% Mg and 50% Y", "family": "dipole layers between amorphous silica and largely crystalline hafnia", "design": {"dopant": "Mg", "codopant": "Y", "share": 50}, "added_cations_1e14_per_cm2": {"Mg": 3.63, "Y": 3.63}, "method": "Learned potentials made this structure. NEP89 quenched the two films, and PET-MAD relaxed them, and then, with every mass set to 25 u, melted the middle of the stack at 5000 K, held it at 3200 K for 4.5 ps, cooled it to 1400 K in 9 ps and then to 100 K, and relaxed it. r²SCAN at 500 eV (PAW, Γ point, dipole correction) then relaxed it for up to 12 steps, towards 0.12 eV/Å. Atoms tagged 0 stayed where the potentials put them, and those tagged 2 moved as one body. The undoped stacks' and crystalline oxides' values were calculated beforehand in the DFT code, with the same PAW files. A threshold shift is the vacuum step of a blank, which is the same stack with a layer of HfO₂, less this stack's.", "check_against_measurements": "This method missed its check: for six elements, differences between mean shifts were 0.32 V off, where 0.25 was allowed and predicting no change gives 0.44. That supports a large change's direction, and not its size. The other quantities are unchecked. Measured with Y alone, in other stacks: −0.14 V for 0.1 nm of its oxide, and −0.22 V for 0.7 nm (Zheng et al., IEEE Transactions on Electron Devices, 2022).", "limits": "There is no silicon channel, gate metal or fixed charge, and the layer was put at the interface by hand. The potentials have no explicit long-range electrostatics. PET-MAD's energies favour large dipoles more than r²SCAN's do, so it probably exaggerates differences between layers. The slab's free faces can set its gap. The melt's height is fixed by an assumed volume for each oxide, which the added thickness mostly repeats.", "note": "This is one small glass. Its step scatters from glass to glass by 0.6 to 1.2 V, depending on the layer, so only the mean of many is a prediction. A state's shares are as the DFT code divides it among the atoms, and another division would give other shares.", "zero_of_the_shifts": "The blank only adds HfO₂ to HfO₂, which should shift nothing, yet its vacuum step lies 0.26 ± 0.05 V from that of the stack with no layer, for an unknown cause. So the zero of these shifts is unsure by about that much, and those from the blank were mostly more negative than the measured ones.", "threshold_shift_of_all_cells_V": {"mean": -0.422, "standard_error": 0.072, "cells": 128, "mean_from_the_stack_with_no_layer": -0.158}, "r2SCAN": {"vacuum_step_hafnia_less_silica_eV": -1.433, "slab_gap_eV": 3.955, "highest_filled_state_shares": {"O": 0.95, "Si": 0.0, "Hf": 0.02, "Mg": 0.01, "Y": 0.02}, "lowest_empty_state_shares": {"O": 0.39, "Si": 0.0, "Hf": 0.61, "Mg": 0.0, "Y": 0.0}, "threshold_shift_V": -0.269, "largest_force_left_eV_per_angstrom": 0.387, "dopants": {"Mg": {"effective_coordination_number": 4.23, "oxygen_bond_angstrom": 2.013, "share_of_its_oxygens_on_Si": 0.44, "share_of_its_oxygens_on_Hf": 0.56}, "Y": {"effective_coordination_number": 5.49, "oxygen_bond_angstrom": 2.251, "share_of_its_oxygens_on_Si": 0.41, "share_of_its_oxygens_on_Hf": 0.59}}, "Si_O_Si_bridges": 45, "oxygens_on_one_Si": 7, "O_O_bonds": 0}, "structure_from_the_learned_potentials": {"cell_angstrom": [10.5, 10.5, 28.0], "elements": "O O O O O Si Si Si Si O Si Si O O O O O O O O Si Si O O Si Si O O O O Si O O Si Si O O Si O O Si Si Si Si O Si O O O O O O Si Si O O O Si O O O O O Si O O O O O Si O O Hf O Hf Hf Hf Hf O O O O O O O O O O O Hf O O O O O O O O O O O O O O Hf Hf Hf O O O O O Hf Hf Hf O O O O O Hf Hf Hf Hf Hf Hf O Hf O Hf Hf O O O O O Hf Hf O O Hf O O O O Mg O Y O Mg Mg O O O Y Y O O O Mg Y O", "tags": "011010011110010011100101011000111100001111111011100001110000000000111001221111211121211221222121121212211212212121211212122122221122111121222112111111111111111111", "positions_angstrom": [[1.5, 6.109, 8.583], [9.771, 2.268, 11.79], [1.502, 9.351, 13.925], [9.453, 1.032, 5.256], [0.618, 9.884, 11.649], [4.208, 8.184, 6.261], [9.647, 2.476, 6.051], [9.252, 7.227, 11.494], [1.245, 8.597, 12.558], [3.685, 9.124, 10.202], [7.76, 4.11, 9.578], [3.072, 6.487, 8.45], [7.533, 4.379, 7.952], [10.157, 4.741, 12.695], [8.498, 3.562, 5.638], [2.8, 2.696, 7.575], [2.316, 1.528, 9.928], [1.304, 3.694, 10.916], [5.376, 7.384, 11.53], [9.347, 2.106, 7.614], [7.524, 4.675, 6.366], [10.271, 3.8, 11.369], [7.769, 8.031, 7.695], [3.851, 3.3, 11.275], [6.704, 9.218, 7.725], [0.256, 7.103, 8.917], [8.866, 8.724, 10.99], [3.265, 4.152, 5.491], [8.193, 6.123, 5.982], [9.105, 8.671, 5.455], [2.406, 2.522, 11.238], [4.854, 2.67, 13.61], [9.474, 0.395, 9.708], [8.072, 2.199, 11.776], [9.963, 10.041, 5.768], [0.976, 9.902, 5.248], [5.645, 8.907, 6.54], [2.952, 1.328, 8.44], [5.217, 0.339, 11.269], [2.086, 1.81, 12.67], [6.375, 6.073, 11.562], [3.851, 7.743, 10.992], [10.111, 9.576, 10.373], [4.381, 3.93, 12.686], [9.813, 6.542, 10.124], [2.338, 2.895, 6.019], [7.648, 3.327, 12.848], [3.557, 6.526, 9.988], [6.802, 5.306, 10.203], [3.351, 7.867, 7.614], [0.69, 3.065, 5.886], [9.98, 10.101, 7.39], [4.397, 5.188, 6.129], [4.89, 10.196, 9.872], [5.993, 9.216, 9.171], [5.6, 5.039, 12.544], [5.934, 4.643, 5.926], [2.359, 10.478, 5.863], [3.961, 5.355, 7.697], [3.424, 9.337, 5.441], [2.252, 0.192, 7.495], [2.692, 1.472, 5.268], [4.458, 0.77, 8.704], [8.807, 7.499, 6.588], [10.143, 7.243, 7.451], [4.354, 6.725, 5.514], [0.575, 8.617, 9.464], [9.312, 4.199, 10.102], [7.422, 2.644, 10.271], [9.003, 0.622, 8.171], [7.481, 0.161, 7.742], [0.052, 7.456, 12.499], [3.952, 5.166, 22.323], [5.102, 3.415, 22.748], [8.104, 8.561, 18.512], [5.376, 3.404, 17.396], [0.317, 6.96, 16.717], [0.365, 10.435, 16.7], [10.352, 3.425, 22.752], [4.021, 10.476, 18.913], [1.958, 6.621, 15.252], [1.458, 3.263, 19.057], [2.66, 3.422, 22.699], [9.204, 3.635, 18.401], [5.422, 5.166, 20.934], [9.053, 3.274, 15.637], [9.24, 6.666, 18.175], [5.421, 8.668, 20.932], [10.348, 10.424, 22.747], [5.553, 0.008, 16.58], [7.906, 10.422, 22.697], [7.948, 8.672, 20.74], [5.423, 1.669, 20.929], [7.328, 10.426, 19.024], [2.657, 10.419, 22.694], [1.448, 10.4, 18.972], [4.891, 6.968, 15.207], [2.701, 1.674, 20.739], [1.23, 3.577, 15.184], [2.699, 8.673, 20.735], [1.687, 7.021, 19.064], [5.099, 10.418, 22.744], [5.096, 6.916, 22.747], [9.555, 1.274, 17.463], [5.568, 7.023, 17.055], [1.287, 10.424, 21.221], [2.899, 1.629, 18.602], [7.95, 5.17, 20.742], [10.348, 6.921, 22.748], [4.126, 4.023, 16.024], [7.905, 6.925, 22.698], [6.773, 6.966, 19.063], [6.54, 3.418, 21.222], [8.055, 1.85, 18.658], [1.29, 3.425, 21.224], [1.663, 1.606, 16.871], [3.955, 3.456, 18.786], [7.952, 1.674, 20.741], [10.198, 0.588, 14.962], [7.909, 3.422, 22.699], [2.526, 5.101, 18.668], [3.95, 8.667, 22.32], [9.2, 8.671, 22.325], [7.988, 5.195, 18.618], [6.536, 6.918, 21.223], [9.203, 5.171, 22.326], [2.656, 6.923, 22.69], [3.955, 1.668, 22.323], [6.782, 1.861, 17.11], [0.197, 3.236, 16.874], [6.538, 10.42, 21.222], [0.171, 8.673, 20.935], [0.964, 5.125, 17.352], [6.726, 3.457, 19.137], [6.88, 0.271, 15.144], [6.662, 5.154, 17.025], [9.204, 1.674, 22.326], [2.817, 8.878, 18.609], [0.173, 1.677, 20.936], [2.701, 5.168, 20.737], [1.285, 6.922, 21.219], [1.683, 8.796, 16.802], [4.289, 1.643, 16.951], [0.171, 5.172, 20.933], [7.767, 0.76, 12.35], [3.597, 5.552, 15.089], [4.051, 6.179, 17.997], [5.796, 0.707, 13.257], [4.294, 10.46, 14.926], [8.426, 1.397, 15.492], [0.398, 0.851, 13.119], [3.128, 4.63, 13.452], [2.68, 7.85, 12.168], [4.277, 8.741, 17.103], [3.035, 2.363, 14.984], [3.19, 8.505, 15.116], [9.652, 8.919, 17.247], [7.896, 6.54, 12.182], [9.818, 6.182, 15.25], [1.071, 5.227, 14.07], [8.459, 4.752, 14.222], [6.796, 8.681, 17.029]]}, "structure_after_r2SCAN": {"cell_angstrom": [10.5, 10.5, 28.0], "elements": "O O O O O Si Si Si Si O Si Si O O O O O O O O Si Si O O Si Si O O O O Si O O Si Si O O Si O O Si Si Si Si O Si O O O O O O Si Si O O O Si O O O O O Si O O O O O Si O O Hf O Hf Hf Hf Hf O O O O O O O O O O O Hf O O O O O O O O O O O O O O Hf Hf Hf O O O O O Hf Hf Hf O O O O O Hf Hf Hf Hf Hf Hf O Hf O Hf Hf O O O O O Hf Hf O O Hf O O O O Mg O Y O Mg Mg O O O Y Y O O O Mg Y O", "tags": "011010011110010011100101011000111100001111111011100001110000000000111001221111211121211221222121121212211212212121211212122122221122111121222112111111111111111111", "positions_angstrom": [[1.5, 6.109, 8.583], [9.815, 2.719, 11.714], [1.501, 9.68, 13.938], [9.453, 1.032, 5.256], [0.662, 10.023, 11.585], [4.208, 8.184, 6.261], [9.647, 2.476, 6.051], [9.476, 7.072, 11.636], [1.317, 8.854, 12.589], [3.63, 9.156, 10.096], [7.814, 4.4, 9.544], [3.072, 6.487, 8.45], [7.533, 4.379, 7.952], [10.016, 5.293, 12.26], [8.498, 3.562, 5.638], [2.8, 2.696, 7.575], [2.245, 1.623, 9.864], [1.379, 3.976, 10.749], [5.391, 7.528, 11.5], [9.347, 2.106, 7.614], [7.524, 4.675, 6.366], [10.329, 4.167, 11.074], [7.769, 8.031, 7.695], [3.938, 3.436, 10.885], [6.704, 9.218, 7.725], [0.298, 7.152, 8.9], [9.024, 8.61, 11.102], [3.265, 4.152, 5.491], [8.193, 6.123, 5.982], [9.105, 8.671, 5.455], [2.455, 2.76, 11.024], [4.954, 2.762, 13.181], [9.434, 0.361, 9.713], [8.148, 2.528, 11.888], [9.963, 10.041, 5.768], [0.976, 9.902, 5.248], [5.645, 8.907, 6.54], [2.952, 1.328, 8.44], [5.23, 0.262, 11.222], [2.146, 2.087, 12.466], [6.506, 6.323, 11.468], [3.857, 7.843, 10.982], [10.114, 9.553, 10.381], [4.54, 4.048, 12.285], [9.973, 6.564, 10.152], [2.338, 2.895, 6.019], [7.809, 3.266, 13.297], [3.519, 6.595, 10.018], [7.052, 5.775, 10.038], [3.351, 7.867, 7.614], [0.69, 3.065, 5.886], [9.98, 10.101, 7.39], [4.397, 5.188, 6.129], [4.878, 10.169, 9.823], [5.984, 9.181, 9.156], [5.825, 5.068, 12.224], [5.934, 4.643, 5.926], [2.359, 10.478, 5.863], [3.961, 5.355, 7.697], [3.424, 9.337, 5.441], [2.252, 0.192, 7.495], [2.692, 1.472, 5.268], [4.458, 0.77, 8.704], [8.807, 7.499, 6.588], [10.143, 7.243, 7.451], [4.354, 6.725, 5.514], [0.607, 8.671, 9.422], [9.423, 4.305, 9.734], [7.377, 3.197, 10.576], [9.003, 0.622, 8.171], [7.481, 0.161, 7.742], [0.294, 7.579, 12.572], [4.185, 5.512, 21.845], [5.335, 3.761, 22.27], [8.293, 8.895, 18.032], [5.511, 3.821, 16.981], [0.556, 7.334, 16.428], [0.471, 10.763, 16.054], [10.585, 3.77, 22.274], [4.328, 10.795, 18.313], [2.108, 6.925, 14.941], [1.685, 3.563, 18.543], [2.893, 3.768, 22.221], [9.47, 3.951, 18.134], [5.656, 5.512, 20.456], [9.252, 3.74, 15.507], [9.511, 7.063, 17.897], [5.654, 9.014, 20.454], [10.582, 10.769, 22.269], [5.76, 0.326, 16.354], [8.14, 10.768, 22.22], [8.182, 9.017, 20.262], [5.656, 2.015, 20.451], [7.436, 10.775, 18.487], [2.89, 10.765, 22.217], [1.738, 10.783, 18.612], [5.073, 7.223, 14.752], [2.934, 2.02, 20.262], [1.374, 3.971, 14.821], [2.932, 9.019, 20.257], [2.026, 7.34, 18.546], [5.332, 10.764, 22.266], [5.33, 7.262, 22.269], [9.857, 1.558, 17.15], [5.797, 7.272, 16.581], [1.52, 10.77, 20.744], [3.112, 1.92, 18.117], [8.183, 5.516, 20.264], [10.581, 7.266, 22.27], [4.311, 4.344, 15.525], [8.138, 7.27, 22.22], [6.995, 7.263, 18.579], [6.774, 3.764, 20.744], [8.277, 2.206, 18.158], [1.524, 3.77, 20.746], [1.861, 1.84, 16.37], [4.151, 3.702, 18.424], [8.185, 2.019, 20.263], [10.153, 1.091, 14.497], [8.142, 3.768, 22.221], [2.799, 5.368, 18.205], [4.183, 9.013, 21.842], [9.433, 9.017, 21.848], [8.273, 5.522, 18.164], [6.77, 7.264, 20.745], [9.436, 5.516, 21.848], [2.889, 7.269, 22.213], [4.188, 2.014, 21.845], [6.993, 2.345, 16.65], [0.448, 3.545, 16.569], [6.771, 10.765, 20.744], [0.405, 9.019, 20.458], [1.156, 5.466, 17.001], [6.936, 3.885, 18.662], [7.089, 0.563, 14.936], [7.068, 5.509, 16.401], [9.437, 2.019, 21.849], [2.997, 9.231, 18.187], [0.406, 2.023, 20.458], [2.934, 5.514, 20.26], [1.519, 7.268, 20.741], [1.859, 9.156, 16.461], [4.508, 2.039, 16.523], [0.404, 5.518, 20.456], [7.914, 0.98, 12.077], [3.715, 5.836, 14.566], [4.524, 6.075, 17.523], [5.962, 0.81, 13.079], [4.503, 10.658, 14.728], [8.409, 2.021, 14.888], [0.39, 1.244, 12.728], [3.319, 4.814, 13.003], [2.815, 8.16, 12.257], [4.455, 8.811, 16.81], [3.15, 2.698, 14.575], [3.398, 8.778, 14.811], [9.824, 9.246, 16.741], [7.925, 6.687, 12.282], [9.919, 6.518, 15.018], [0.929, 5.674, 13.858], [8.29, 5.2, 14.364], [6.994, 8.931, 16.561]]}, "run_times": ["melt and quench of 2 cells with the learned potential PET-MAD, 64 runs (162 atoms): 3,751 to 5,517 s each on 4 vCPUs (AMD EPYC).", "r²SCAN relaxation, 128 runs (162 atoms): 134 to 1,151 s each on 16 vCPUs (AMD EPYC, Intel Xeon).", "HSE06 single point, 4 runs (162 atoms): 426 to 586 s each on 16 vCPUs (AMD EPYC)."]}